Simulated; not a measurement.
{"formula": "YCu", "space_group": "Pm-3m", "property": "relaxed structure and ground state", "method": {"name": "vdW-DF2", "program": "VASP 6.6.1", "in_general": "The crystal is relaxed with density functional theory in VASP, a plane-wave PAW code, using vdW-DF2, a nonlocal van der Waals functional, with spin. DFT starts from a learned potential's guess (PET-MAD or PET-OMat) where that lies near the starting structure, and from the starting structure too where the guess goes far. A few collinear magnetic orders are tried wherever a moment survives, and the relaxation keeps the starting symmetry unless such an order lowers it. All this is at 0 K, for perfectly ordered crystals, without zero-point energy, spin–orbit coupling or a Hubbard U. VASP gives the energies, forces and stresses, and our own optimiser moves the atoms and the cell, with the stress corrected for the finite cutoff."}, "structure": {"cell": {"a": 3.552}, "sites": [["Y", "1a", 0, 0, 0], ["Cu", "1b", 0.5, 0.5, 0.5]], "relaxed_in": "vdW-DF2", "starting_structure": "a calculated one from the Materials Project", "before_relaxation": {"space_group": "Pm-3m", "cell": {"a": 3.458}, "sites": [["Y", "1a", 0, 0, 0], ["Cu", "1b", 0.5, 0.5, 0.5]]}}, "values": {"volume_Å3_per_atom": 22.42, "density_g_per_cm3": 5.65, "formation_energy_eV_per_atom": -0.373, "band_gap_eV": 0.0, "magnetic_order": "none"}, "notes_on_the_results": {"notes": ["Relaxed YCu: space group Pm-3m, 2 atoms in the primitive cell, 22.42 Å³ per atom, 5.65 g/cm³", "Neighbours: Y has 8 Cu at 3.08 Å and 6 Y at 3.55 Å. Cu has 8 Y at 3.08 Å [cube]. The shortest Cu–Cu distance is 3.55 Å.", "Formation energy: −0.373 eV per atom, from hcp Y (space group P6_3/mmc) and fcc Cu (space group Fm-3m).", "Magnetism: no moments. No lower state came from starting with parallel spins.", "Band gap (vdW-DF2): none, so it is a metal. The density of states at the Fermi level, averaged over about 0.1 eV, is 0.61 per eV per atom."]}, "run_times": {"this_calculation": ["VASP, vdW-DF2 single point, 3 runs (2 atoms, light settings): from 17 s (5×5×5 k-mesh, spin-polarised) to 32 s (864 k-points, spin-polarised) on 16 vCPUs, summing to 70 s.", "The learned potential PET-OMat, finite-difference Hessian to precondition DFT's relaxation, 2 runs (2 atoms): 8 to 11 s each on 4 vCPUs (AMD EPYC).", "VASP, vdW-DF2 relaxation, 2 runs (2 atoms, 3 steps): 44 s (11×11×11 k-mesh) and 76 s (2,916 k-points) on 16 vCPUs (AMD EPYC).", "VASP, vdW-DF2 single point with band energies (2 atoms, 11×11×11 k-mesh, bands at 118 k-points): 30 s on 16 vCPUs (Intel Xeon).", "Together these used 60 vCPU-minutes."]}}